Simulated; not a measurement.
{"formula": "ScHfZr2P4", "space_group": "P2/m", "property": "Bader charges", "method": {"name": "r²SCAN, with Bader's analysis of the density", "program": "our DFT code", "known_error": "In our tests on over 100 crystals, our DFT code's and VASP's mean charges of an element differed by 0.01 e in the median, and by about 0.3 e at most, in perchlorates, where our DFT code's match a calculation with all the electrons."}, "notes": ["A Bader charge is not an oxidation state: in a salt it's usually smaller, and in an alloy it also counts how the atoms share the space.", "Our own script averages the atoms' charges, and gives any maximum of the density on a bond between two like atoms of a non-metal or metalloid to those atoms.", "Electrons between the atoms, as in an electride, count as an atom's unless the density has a maximum there.", "The values leave out spin–orbit coupling."], "values": {"mean_charges_e": {"Sc": 1.65, "Hf": 1.85, "Zr": 1.76, "P": -1.76}, "mean_basin_volumes_Å3": {"Sc": 10.4, "Hf": 13.3, "Zr": 13.6, "P": 24.0}}, "structure": {"cell": {"a": 6.459, "b": 3.727, "c": 6.467, "beta": 109.37}, "sites": [["Sc", "1a", 0, 0, 0], ["Hf", "1e", 0.5, 0.5, 0], ["Zr", "1f", 0, 0.5, 0.5], ["Zr", "1g", 0.5, 0, 0.5], ["P", "2m", 0.2522, 0, 0.7539], ["P", "2n", 0.25, 0.5, 0.2469]], "relaxed_in": "r²SCAN", "starting_structure": "a calculated one from the Alexandria database"}, "ground_state": {"method": "r²SCAN", "program": "our DFT code", "energy_above_hull_meV_per_atom": 29, "magnetic_order": "none"}, "run_times": {"this_property": ["Our DFT code, r²SCAN single point with Bader charges (8 atoms, 616 k-points): 13 s on 16 vCPUs (AMD EPYC)."]}}